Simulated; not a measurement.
{"formula": "Ag2HgGeTe4", "space_group": "I-4", "property": "a calculation that gave no result", "of": {"calculation": "an absorption spectrum with spin–orbit coupling", "settings": {"gap": "HSE06", "wavelength": 589, "thickness": 500}}, "method": {"name": "an absorption spectrum with spin–orbit coupling, for the crystal as relaxed in r²SCAN+rVV10", "program": "dft"}, "notes": ["The remaining notes are on the crystal's structure and ground state.", "The ground state's two gaps alone don't show whether spin–orbit coupling has inverted the bands.", "r²SCAN+rVV10 puts Cu's and Ag's filled d levels too high, so such a compound's gap is typically 0.6 to 1.1 eV too narrow, and can close.", "With spin–orbit coupling a gap in r²SCAN+rVV10 is usually too narrow, unless the bands are inverted, so it needn't be nearer the real one than the gap without."], "structure": {"cell": {"a": 6.38, "c": 12.457}, "sites": [["Ag", "2a", 0, 0, 0], ["Ag", "2c", 0, 0.5, 0.25], ["Hg", "2b", 0, 0, 0.5], ["Ge", "2d", 0, 0.5, 0.75], ["Te", "8g", 0.2333, 0.2568, 0.8696]], "relaxed_in": "r²SCAN+rVV10", "starting_structure": "a calculated one, made by putting other elements into a structure from the Materials Project or the Crystallography Open Database and relaxing it with the learned potential PET-OMat"}, "ground_state": {"method": "r²SCAN+rVV10", "program": "dft", "energy_above_hull_meV_per_atom": 7, "magnetic_order": "none"}, "notes_on_the_results": {"notes": ["With spin–orbit coupling r²SCAN's bands have no gap, against 0.12 eV without it, and a metal's spectrum with the coupling hasn't been set up here."]}, "run_times": {"this_calculation": ["r²SCAN single point, 2 runs (8 atoms): 9 s (36 k-points) and 10 s (144 k-points) on 4 vCPUs (AMD EPYC).", "r²SCAN single point with band energies, 3 runs (8 atoms, 5×5×5 k-mesh): from 13 s (bands at 3 k-points) to 38 s (bands at 80 k-points) on 4 vCPUs (AMD EPYC), summing to 65 s.", "r²SCAN+SOC single point with band energies (8 atoms, 75 k-points, with a search for the band edges over many further k-points): 40 s on 16 vCPUs (AMD EPYC).", "Together these used 16 vCPU-minutes."]}}